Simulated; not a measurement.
{"formula": "CeMgPN", "space_group": "R-3m", "property": "orbital make-up of the electronic states", "method": {"name": "r²SCAN, with Löwdin's projections of the states", "program": "our DFT code", "known_error": "In our tests on 61 crystals, our DFT code and VASP agreed within 0.05 eV on a centre and 1 point on a share nine times in ten, but another choice of orbitals often changes a share by 10 to 60% of itself, and typically moves a centre by 0.1 eV, or by 0.3 for an early metal's d and 0.7 for a metal's p."}, "notes": ["Our DFT code projects the states on free atoms' orbitals, made orthogonal by Löwdin's method, and our own script averages over energy, so counts and shares are approximate.", "A shell's centre is the mean energy of the middle 80% of its filled states, over all its element's atoms, and its marks are the means around their 10% and 90% points. Its count includes its share of the bonds, so a formally empty shell has one too.", "What a shell has below the lowest energy that is counted, as in the 2s bands of N, O and F, is left out, so its count can be short.", "Energies are from the valence-band top, and states are counted down to −12 eV. A shell may have gaps between its marks, so its centre is a mean and needn't be a level. Weight in a distant band can pull a mark far out, and the centre too.", "The shares of the highest filled and the lowest empty state are means over any states that are degenerate with them. Those within 0.3 eV can differ, since a flatter band nearby can outweigh that state.", "The rest of the states lies in shells that aren't named, such as most elements' outer s, or in no orbital, as between the atoms. Most metals' empty p shells aren't projected on, so their neighbours' counts and shares take in part of that weight.", "The d shell of Ce is wide enough to take in part of the neighbours' states, so its weight in the filled states can be too high.", "These states are calculated without spin–orbit coupling, which would split Ce 4f."], "structure": {"cell": {"a": 4.078, "c": 30.795}, "sites": [["Ce", "6c", 0, 0, 0.1224], ["Mg", "6c", 0, 0, 0.3021], ["P", "6c", 0, 0, 0.3894], ["N", "6c", 0, 0, 0.1941]], "relaxed_in": "r²SCAN", "starting_structure": "a calculated one, made by putting other elements into a structure from the Materials Project or the Crystallography Open Database and relaxing it with the learned potential PET-OMat"}, "values": {"filled_shells": {"Ce 5d": {"electrons_per_atom": 2.0, "centre_eV": -2.83, "lower_mark_eV": -9.6, "upper_mark_eV": -1.2}, "Ce 4f": {"electrons_per_atom": 1.0, "centre_eV": -1.02, "lower_mark_eV": -2.3, "upper_mark_eV": -0.3}, "P 3p": {"electrons_per_atom": 4.6, "centre_eV": -1.69, "lower_mark_eV": -3.5, "upper_mark_eV": -0.5}, "N 2p": {"electrons_per_atom": 3.8, "centre_eV": -1.75, "lower_mark_eV": -2.7, "upper_mark_eV": -0.6}}, "shares_within_0.3_eV_of_the_valence_band_top_percent": {"P 3p": 51, "Ce 4f": 23, "N 2p": 19, "Ce 5d": 3, "the rest": 3}, "shares_within_0.3_eV_of_the_conduction_band_bottom_percent": {"Ce 4f": 96, "Ce 5d": 2, "the rest": 1}, "shares_of_the_highest_filled_state_percent": {"P 3p": 36, "Ce 4f": 33, "N 2p": 24, "Ce 5d": 4, "the rest": 3}, "shares_of_the_lowest_empty_state_percent": {"Ce 4f": 88, "Ce 5d": 4, "P 3p": 1, "the rest": 7}}, "ground_state": {"method": "r²SCAN", "program": "our DFT code", "energy_above_hull_meV_per_atom": 55, "magnetic_order": "none"}, "notes_on_the_results": {"notes": ["The remaining notes are on the crystal's structure and ground state.", "At its size, the gap in r²SCAN is typically 20 to 40% too narrow, by our tests, and can be under half the real one."]}, "run_times": {"this_property": ["Our DFT code, r²SCAN single point with density of states (8 atoms, 7×7×7 k-mesh, 16×16×16 k-mesh for the density of states): 25 s on 16 vCPUs (Intel Xeon)."]}}